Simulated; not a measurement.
{"formula": "AgCuCdSiS4", "space_group": "I-4", "property": "Seebeck coefficient against doping and temperature", "of": {"carriers": "holes"}, "method": {"name": "Boltzmann equation at a constant relaxation time, on HSE06's bands with spin–orbit coupling, as our own script fitted them to its levels and r²SCAN's", "program": "The DFT code and BoltzTraP2 26.3.1"}, "notes": ["BoltzTraP2 interpolated the bands from 215 k-points that symmetry leaves distinct, and misses further points near the edges by about 1 meV.", "Each mass is that of one parabolic band with as many holes and the same conductivity or Seebeck coefficient.", "The values without an axis are for grains of all orientations side by side.", "While one sign of carrier conducts, the coefficient depends on how the relaxation time changes with energy, and not on its length. The second set of values has scattering in proportion to the density of states, which in doped crystals missed measurements by more, nearly always falling short, and sometimes had the wrong sign.", "Doping only moves the Fermi level in the static crystal's bands, which is crude at 10²¹ per cm³. Phonon drag and polarons are left out, and whether the crystal can be so doped or so heated isn't calculated.", "The remaining notes are on the crystal's structure and ground state.", "r²SCAN puts Cu's and Ag's filled d levels too high, so such a compound's gap is typically 0.6 to 1.1 eV too narrow, and can close."], "caution": "Some of these results are doubtful; see the notes after them.", "structure": {"cell": {"a": 5.555, "c": 10.663}, "sites": [["Ag", "2a", 0, 0, 0], ["Cu", "2b", 0, 0, 0.5], ["Cd", "2c", 0, 0.5, 0.25], ["Si", "2d", 0, 0.5, 0.75], ["S", "8g", 0.1992, 0.2644, 0.6291]], "relaxed_in": "r²SCAN", "starting_structure": "a calculated one from the Open Quantum Materials Database"}, "values": {"net_doping_per_cm3": [1e+18, 1e+19, 1e+20, 1e+21], "seebeck_coefficient_microvolt_per_K": {"300 K": [614, 419, 239, 102], "600 K": [743, 545, 350, 173], "900 K": [800, 602, 404, 214]}, "seebeck_coefficient_with_scattering_by_density_of_states_microvolt_per_K": {"300 K": [480, 287, 125, 42], "600 K": [628, 430, 241, 94], "900 K": [709, 511, 316, 145]}, "seebeck_coefficient_by_axis_microvolt_per_K": {"a": {"300 K": [632, 436, 254, 104], "600 K": [749, 550, 354, 173], "900 K": [799, 601, 403, 211]}, "c": {"300 K": [575, 379, 201, 96], "600 K": [724, 526, 334, 175], "900 K": [802, 604, 407, 225]}}, "conductivity_over_relaxation_time_1e18_per_ohm_m_s": {"300 K": [0.024, 0.24, 2.4, 20], "600 K": [0.02, 0.2, 1.9, 18], "900 K": [0.016, 0.16, 1.6, 15]}, "conductivity_over_relaxation_time_by_axis_1e18_per_ohm_m_s": {"a": {"300 K": [0.025, 0.25, 2.5, 24], "600 K": [0.022, 0.22, 2.2, 21], "900 K": [0.019, 0.19, 1.9, 17]}, "c": {"300 K": [0.023, 0.23, 2.0, 12], "600 K": [0.014, 0.14, 1.4, 11], "900 K": [0.012, 0.11, 1.1, 10]}}, "fermi_level_below_the_valence_band_top_eV": {"300 K": [-0.1, -0.04, 0.03, 0.13], "600 K": [-0.29, -0.17, -0.05, 0.1], "900 K": [-0.51, -0.33, -0.15, 0.05]}, "conductivity_mass_in_electron_masses": {"300 K": [1.2, 1.2, 1.2, 1.4], "600 K": [1.4, 1.4, 1.4, 1.6], "900 K": [1.7, 1.7, 1.7, 1.9]}, "seebeck_mass_in_electron_masses": {"300 K": [2.6, 2.6, 2.9, 3.7], "600 K": [3.4, 3.5, 3.5, 3.8], "900 K": [3.6, 3.6, 3.6, 3.6]}, "highest_power_factor_over_relaxation_time_1e10_W_per_m_K2_s": {"300 K": 21, "600 K": 53, "900 K": 69}, "doping_at_that_power_factor_per_cm3": {"300 K": 8e+20, "600 K": 1e+21, "900 K": 1e+21}, "seebeck_coefficient_at_that_power_factor_microvolt_per_K": {"300 K": 113, "600 K": 173, "900 K": 214}, "gap_of_these_bands_eV": 2.1}, "ground_state": {"method": "r²SCAN", "program": "dft", "energy_above_hull_meV_per_atom": 11, "magnetic_order": "none"}, "notes_on_the_results": {"notes": ["The bands are r²SCAN's, corrected by a fit to HSE06's own levels at 47 k-points. Near the edges the fit misses a point that is left out of it by about 2 meV, on average.", "The bands have a gap of 2.10 eV, against a gap of 1.24 eV in r²SCAN with spin–orbit coupling.", "Within 0.3 eV of their top, the valence bands have maxima at Γ (one valley), at Γ (one valley, 0.03 eV lower), at the zone-boundary point k = (0.5, 0.5, 0) (one valley, with one spin, 0.06 eV lower), at the zone-boundary point k = (0.5, 0.5, 0) (2 valleys, with one spin, 0.07 eV lower) and further off at other points. Here k is in the reciprocal axes of the conventional cell. Valleys with a barrier of under 15 meV between them count as one. Where the coupling parts the spins, a valley that is named for a point may lie beside it.", "The highest power factor is sought among the dopings of 10¹⁷ to 10²¹ per cm³ that give the coefficient the carriers' own sign, and leave the Fermi level within 0.5 eV of the gap. At 600 and 900 K it is still rising at one of those limits."], "on_the_method": {"known_error": "In our only tests with gaps over 1 eV in r²SCAN, on three oxides and TiCoSb, whose gaps reach 2.2 eV, it fell short of all 14 measured coefficients, typically by a third."}}, "run_times": {"this_property": ["r²SCAN+SOC single point with band energies, 4 runs (8 atoms, 4×4×4 k-mesh): from 11 s (bands at 18 k-points) to 32 s (bands at 150 k-points) on 16 vCPUs (AMD EPYC), summing to 73 s.", "r²SCAN+SOC single point with band energies, 2 runs (8 atoms, 4×4×4 k-mesh): 27 s (bands at 8 k-points) and 29 s (bands at 6 k-points) on 4 vCPUs (AMD EPYC).", "Gaussian-process model of a hybrid's correction to the bands, 3 runs: 1 to 2 s each on 4 vCPUs (Intel Xeon), summing to 4 s.", "HSE06+SOC single point with band energies, 2 runs (8 atoms, 3×3×3 k-mesh, light settings): 2.8 min (bands at 18 k-points) and 3.0 min (bands at 23 k-points) on 16 vCPUs (AMD EPYC).", "BoltzTraP2, band interpolation and Boltzmann transport (8 atoms, 10 bands, 215 irreducible k-points): 6 s on 4 vCPUs (Intel Xeon).", "BoltzTraP2, band interpolation and search for valleys (8 atoms, 10 bands, 215 irreducible k-points): 3 s on 4 vCPUs (Intel Xeon).", "Together these used 2.0 vCPU-hours."]}}